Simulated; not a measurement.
{"formula": "Zr2NiPt", "space_group": "Amm2", "property": "optical response and colour of a metal", "method": {"name": "r²SCAN", "program": "dft", "known_error": "In our tests on 21 metals, its reflectance near 633 nm missed the measured one by 4 percentage points in the median, but by 19 to 28 in copper, TiN and AuAl₂, and in an earlier test by 38 in VN."}, "notes": ["The spectrum is that of independent particles, without local fields or spin–orbit coupling. The free electrons' damping isn't calculated, but taken as 0.1 eV. The transitions between bands are smeared by 0.1 eV, and their lifetimes, which would smooth peaks and dips, are left out.", "A reflectance is a flat surface's at normal incidence, and the colour is that of its mirror reflection in daylight. They and ε are means over polarisations. The film is free-standing and has that mean ε, and the sunlight is AM1.5G. The sphere is far smaller than the wavelength, and a value for a range is a mean over photon energy.", "The lowest plasmon is taken as the first energy at which ε₁ rises through zero with an ε₂ under 2, or under 5 if that zero is sharp. The strongest peak of energy loss can lie far higher. Over 8 eV ε₁ often grazes zero, so the plasmon can be many eV wide, and another zero could have counted. Its energy hasn't been tested against measurement."], "structure": {"cell": {"a": 4.155, "b": 3.394, "c": 10.197}, "sites": [["Zr", "2a", 0, 0, 0], ["Zr", "2b", 0.5, 0, 0.2821], ["Ni", "2a", 0, 0, 0.7346], ["Pt", "2b", 0.5, 0, 0.5591]], "relaxed_in": "r²SCAN", "starting_structure": "a calculated one from the Open Quantum Materials Database"}, "values": {"unscreened_plasma_energy_of_free_electrons_eV": 3.78, "least_unscreened_plasma_energy_over_polarisations_eV": 3.36, "polarisation_of_plasmon_and_onset": "along b", "lowest_plasmon_eV": 14.37, "interband_onset_eV": null, "reflectance_percent": {"450 nm": 50, "550 nm": 52, "633 nm": 53, "650 nm": 53}, "permittivity_at_633_nm": {"ε1": 0.81, "ε2": 19}, "interband_ε2": {"0.5 eV": 69, "0.75 eV": 57, "1 eV": 43, "1.25 eV": 33, "1.5 eV": 26, "2 eV": 19, "3 eV": 15, "5 eV": 11}, "colour_CIELAB": {"L*": 77, "a*": 0, "b*": 1, "C*": 1}, "sunlight_absorbed_by_an_opaque_piece_percent": 42, "daylight_through_a_10_nm_film_percent": 24, "width_of_hyperbolic_range_eV": 0.0, "absorption_of_a_small_sphere_in_water_um2_per_um3": {"400 to 700 nm": 14, "700 to 1350 nm": 5.1}, "mean_interband_ε2_from_800_to_2500_nm": 44}, "ground_state": {"method": "r²SCAN", "program": "dft", "energy_above_hull_meV_per_atom": 14, "magnetic_order": "none"}, "notes_on_the_results": {"notes": ["The free electrons' plasma energy is 3.78 eV (3.4 along a, 4.4 along b and 3.5 along c). The plasmon is given for light polarised along b, where the crystal conducts best. That polarisation's ε₁ first rises through zero at 2.33 eV, but with an ε₂ of 18 that is too damped to count as a plasmon. The lowest zero that is sharp, or has little loss, is the plasmon at 14.37 eV.", "For light polarised along b, the ε₂ of the transitions between bands is already over 1 at 0.3 eV, the lowest energy that is looked at, so no onset is given. A clear window, in which it stays under 1 just above the plasmon, is looked for only where the plasmon lies under 5 eV.", "At 633 nm, by axis, ε is 5.8 + 21i along a, −6.3 + 19i along b and 2.9 + 16i along c. Depending on the polarisation, it reflects 51% along a, 60% along b and 48% along c, a contrast of 12 points.", "The absorption of a small sphere of it in water has no strong, clear peak between 0.5 and 5 eV, but rises to 45 μm² per μm³ by 5 eV. The sphere's plasmon needs ε₁ near −3.5 and a small ε₂.", "From 2.41 eV to 4.90 eV, ε₁ is negative for one polarisation and positive for another, and that is the widest of several such stretches. But to count as hyperbolic it has to be larger in size than ε₂ in both, and no such range is 0.05 eV wide. Within that stretch it comes nearest at 4.16 eV, where ε is −2.6 + 10i along a, 2.6 + 11i along b and 1.6 + 10i along c.", "The remaining notes are on the crystal's structure and ground state.", "Another structure of this formula, one from Alexandria in space group P2_1/m, lies 11 meV per atom below the crystal."]}, "run_times": {"this_property": ["r²SCAN single point with independent-particle optics (4 atoms, 756 k-points, 378-point k-mesh for the optics, 73 bands, k·p interpolation between the k-points): 46 s on 4 vCPUs (AMD EPYC)."]}}